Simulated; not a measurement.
{"formula": "SrAlGe", "space_group": "P-6m2", "property": "optical response and colour of a metal", "method": {"name": "r²SCAN", "program": "dft", "known_error": "In our tests on 21 metals, its reflectance near 633 nm missed the measured one by 4 percentage points in the median, but by 19 to 28 in copper, TiN and AuAl₂, and in an earlier test by 38 in VN."}, "notes": ["The spectrum is that of independent particles, without local fields or spin–orbit coupling. The free electrons' damping isn't calculated, but taken as 0.1 eV. The transitions between bands are smeared by 0.1 eV, and their lifetimes, which would smooth peaks and dips, are left out.", "A reflectance is a flat surface's at normal incidence, and the colour is that of its mirror reflection in daylight. They and ε are means over polarisations. The film is free-standing and has that mean ε, and the sunlight is AM1.5G. The sphere is far smaller than the wavelength, and a value for a range is a mean over photon energy. The dip is the lowest clear local minimum from 390 to 750 nm, and its place is only rough.", "The lowest plasmon is taken as the first energy at which ε₁ rises through zero with an ε₂ under 2, or under 5 if that zero is sharp. The strongest peak of energy loss can lie far higher. Over 8 eV ε₁ often grazes zero, so the plasmon can be many eV wide, and another zero could have counted. Its energy hasn't been tested against measurement."], "structure": {"cell": {"a": 4.298, "c": 4.772}, "sites": [["Sr", "1a", 0, 0, 0], ["Al", "1d", "1/3", "2/3", 0.5], ["Ge", "1f", "2/3", "1/3", 0.5]], "relaxed_in": "r²SCAN", "starting_structure": "a calculated one from the Materials Project"}, "values": {"unscreened_plasma_energy_of_free_electrons_eV": 4.05, "least_unscreened_plasma_energy_over_polarisations_eV": 3.39, "polarisation_of_plasmon_and_onset": "across c", "lowest_plasmon_eV": 12.57, "interband_onset_eV": 0.8, "reflectance_percent": {"450 nm": 40, "550 nm": 40, "633 nm": 31, "650 nm": 29}, "permittivity_at_633_nm": {"ε1": 9.3, "ε2": 6.3}, "dip_in_reflectance": {"wavelength_nm": 680, "reflectance_percent": 28}, "interband_ε2": {"0.5 eV": 0.0, "0.75 eV": 0.85, "1 eV": 20, "1.25 eV": 10, "1.5 eV": 5.9, "2 eV": 6.7, "3 eV": 9.8, "5 eV": 6.2}, "colour_CIELAB": {"L*": 69, "a*": -8, "b*": -1, "C*": 8}, "sunlight_absorbed_by_an_opaque_piece_percent": 57, "daylight_through_a_10_nm_film_percent": 36, "width_of_hyperbolic_range_eV": 0.1, "absorption_of_a_small_sphere_in_water_um2_per_um3": {"400 to 700 nm": 14, "700 to 1350 nm": 11}, "mean_interband_ε2_from_800_to_2500_nm": 8.1}, "ground_state": {"method": "r²SCAN", "program": "dft", "energy_above_hull_meV_per_atom": 0, "magnetic_order": "none"}, "notes_on_the_results": {"notes": ["The free electrons' plasma energy is 4.05 eV (4.3 across c and 3.4 along c). The plasmon is given for light polarised across c, where the crystal conducts best. That polarisation's ε₁ first rises through zero at 0.88 eV, but with an ε₂ of 6.9 that is too damped to count as a plasmon. The lowest zero that is sharp, or has little loss, is the plasmon at 12.57 eV. By axis, the lowest plasmons are: none under 8 eV (a zero at 0.88 eV is too damped) across c and 0.68 eV along c.", "Up to 8 eV, the mean ε₂ of the transitions between bands has local peaks of 21 at 1.0 eV, 16 at 2.6 eV and 15 at 3.5 eV. For light polarised across c, the ε₂ of the transitions between bands first reaches 1 at 0.80 eV. A clear window, in which it stays under 1 just above the plasmon, is looked for only where the plasmon lies under 5 eV.", "At 633 nm, depending on the polarisation, it reflects 34% across c and 24% along c, a contrast of 10 points.", "Between 0.5 and 5 eV, a small sphere of it in water absorbs with its most prominent peak at 1.60 eV, where its cross-section for each volume is 16 μm² per μm³ and ε is −2.3 + 5.1i for the polarisation that absorbs most. By 5 eV that cross-section has risen further, to 78. The sphere's plasmon needs ε₁ near −3.5 and a small ε₂.", "From 0.72 eV to 0.82 eV the crystal is hyperbolic: ε₁ is negative for one polarisation and positive for another, and in both larger in size than ε₂. The loss matters least at 0.76 eV, where ε is −12 + 4.5i across c and 9.9 + 5.1i along c. Its lower end is set by the positive ε₁, where ε is 3.4 + 3.8i along c. Its upper end is set by the negative ε₁, where ε is −4.5 + 5.0i across c."]}, "run_times": {"this_property": ["r²SCAN single point with independent-particle optics (3 atoms, 900 k-points, 27 empty bands): 3.3 min on 4 vCPUs (Intel Xeon)."]}}